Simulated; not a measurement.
{"formula": "Pd3ZnSb8", "space_group": "R-3", "property": "Mössbauer parameters", "of": {"nucleus": "121Sb"}, "method": {"name": "r²SCAN", "program": "dft", "known_error": "In our tests its isomer shifts missed 16 measured ones by 0.5 mm/s on average, and its quadrupole couplings missed 83 measured ones of various elements, three of them Sb's, by 10% in the median."}, "notes": ["The parameters are for atoms at rest. Velocities are for the γ ray of 37.13 keV. The coupling is eQVzz, for the ground level's tabulated quadrupole moment Q of −543 mb (Stone, IAEA, INDC(NDS)-0833, 2021). A site's number counts its element's sites in the structure's order.", "The isomer shift is against InSb, from the density at the nucleus by a straight line that is fitted to the measured shifts of 16 sites. In our tests that line put InSb itself at +0.47 mm/s, and not at zero. How well it ranks similar crystals hasn't been tested.", "Spin–orbit coupling is left out, which can move the gradients at and beside Sb. In our tests it moved some heavy elements' by next to nothing, and Bi's in Bi₂Se₃ by over half."], "caution": "Some of these results are doubtful; see the notes after them.", "structure": {"cell": {"a": 9.251, "c": 11.467}, "sites": [["Pd", "9d", 0.5, 0, 0.5], ["Zn", "3b", 0, 0, 0.5], ["Sb", "6c", 0, 0, 0.125], ["Sb", "18f", 0.0025, 0.257, 0.6279]], "relaxed_in": "r²SCAN", "starting_structure": "a calculated one, made by putting other elements into a structure from the Materials Project or the Crystallography Open Database and relaxing it with the learned potential PET-OMat"}, "values": {"sites": {"Sb1": {"isomer_shift_mm_per_s": -1.16, "quadrupole_coupling_mm_per_s": -2.13, "Vzz_1e21_V_per_m2": 4.85, "asymmetry": 0, "Vzz_axis": "along c (towards a neighbouring Sb)"}, "Sb2": {"isomer_shift_mm_per_s": -1.57, "quadrupole_coupling_mm_per_s": 2.19, "Vzz_1e21_V_per_m2": -5.01, "asymmetry": 0.55, "Vzz_axis": "at 27° to its shortest bond (to Pd)"}}, "mean_isomer_shift_mm_per_s": -1.47}, "ground_state": {"method": "r²SCAN", "program": "dft", "energy_above_hull_meV_per_atom": 64, "magnetic_order": "none"}, "notes_on_the_results": {"notes": ["At Sb2, a coarser mesh of k-points changes the quadrupole coupling by 0.14 mm/s.", "By Löwdin's projections, Sb1's valence shell holds 1.73 s and 3.26 p electrons, of which the p orbital along the axis of Vzz holds 1.01 electrons, and the two across it 1.13 each on average; Sb2's valence shell holds 1.77 s and 3.35 p electrons, of which the p orbital along the axis of Vzz holds 1.15 electrons, and the two across it 1.10 each on average. These counts move charge from anions to cations, so they compare only between sites with like neighbours, and to about 0.03 electron. In our tests an imbalance of under 0.2 electron followed the gradient poorly. In a few test crystals an s electron was worth about −19 mm/s of shift, and a p electron +1."]}, "run_times": {"this_property": ["r²SCAN single point with electric field gradients, 2 runs (12 atoms): 10 s (324 k-points) and 17 s (686 k-points) on 16 vCPUs (AMD EPYC).", "r²SCAN single point (12 atoms, 324 k-points): 18 s on 16 vCPUs (AMD EPYC).", "Together these used 12 vCPU-minutes."]}}